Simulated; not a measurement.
{"formula": "V3AsO9", "space_group": "Cc", "property": "refractive index and optical absorption", "method": {"name": "r²SCAN by independent particles, moved to HSE06's gap, without excitons, local fields, phonons or spin–orbit coupling", "program": "dft", "known_error": "In our tests on 54 crystals with direct gaps over 1.2 eV, it missed the refractive index measured below the gap by 3% on average, while Abbe numbers were about a quarter too high, and absorption near the edge was often only half the measured."}, "notes": ["The onsets share the error of HSE06's gap. In our tests on 25 oxides of early transition metals to which it gave 2 to 4 eV, HSE06 missed the measured gap, mostly an edge of absorption, by 0.4 eV on average, and was usually too wide.", "Coordinates of k are in the reciprocal axes of the conventional cell.", "The remaining notes are on the crystal's structure and ground state.", "In our tests on thirteen oxides of pentavalent V, the gap in r²SCAN was from 13% narrower than the measured one to 30% wider, and more often wider."], "structure": {"cell": {"a": 14.827, "b": 7.37, "c": 10.462, "beta": 124.42}, "sites": [["V", "4a", 0, 0.0441, 0], ["V", "4a", 0.075, 0.4534, 0.9182], ["V", "4a", 0.365, 0.1642, 0.5755], ["As", "4a", 0.2106, 0.2474, 0.7049], ["O", "4a", 0.0429, 0.2301, 0.9417], ["O", "4a", 0.1142, 0.0678, 0.6536], ["O", "4a", 0.1077, 0.4102, 0.5754], ["O", "4a", 0.1779, 0.4449, 0.9091], ["O", "4a", 0.2447, 0.183, 0.5711], ["O", "4a", 0.3375, 0.045, 0.4313], ["O", "4a", 0.4296, 0.411, 0.8568], ["O", "4a", 0.4184, 0.3726, 0.5616], ["O", "4a", 0.4647, 0.0468, 0.7438]], "relaxed_in": "r²SCAN", "starting_structure": "a calculated one from the Alexandria database"}, "values": {"refractive_index_at_long_wavelengths": 1.93, "electronic_permittivity": 3.73, "refractive_index_at_589_nm": 2.01, "refractive_index_at_589_nm_by_polarisation": {"at 49° from c": 1.99, "along b": 2.01, "at 15° from a": 2.04}, "birefringence_at_long_wavelengths": 0.039, "birefringence_at_589_nm": 0.049, "abbe_number": 15, "onset_of_direct_absorption_at_1_per_μm_eV": 3.44, "onset_above_band_gap_eV": 0.04, "onset_of_direct_absorption_at_10_per_μm_eV": 4.37, "direct_absorption_at_589_nm_per_μm": 0, "efficiency_of_an_ideal_solar_cell_0.5_μm_thick_by_direct_absorption_percent": 1.4}, "ground_state": {"method": "r²SCAN", "program": "dft", "energy_above_hull_meV_per_atom": 29, "magnetic_order": "none"}, "notes_on_the_results": {"notes": ["Every transition is moved up by 0.94 eV, which makes the least direct gap 3.41 eV, as in HSE06. That is also its band gap, to within 0.02 eV.", "The transition across r²SCAN's least direct gap, at the zone-boundary point k = (1, 0, 0), is weak: its Kane energy 2|p|²/m is 0.17 eV, as a mean over polarisations. The first transition at that point whose mean Kane energy is 1 eV or more lies 1.58 eV higher.", "Some polarisation reaches 1 per μm at 3.41 eV, and at 3.77 eV all of them do, a spread of 0.36 eV. The first polarisation lies at 27° from a and the last perpendicular to the ab plane, 65° apart.", "Up to 10 eV, the mean ε₂, smoothed by 0.1 eV, has peaks of 0.91 at 3.9 eV, 4.8 at 5.5 eV and 4.1 at 8.8 eV."]}, "run_times": {"this_property": ["HSE06 single point with band energies (26 atoms, 3×3×3 k-mesh, bands at 6 k-points): 58 s on 16 vCPUs (AMD EPYC).", "r²SCAN single point with independent-particle optics (26 atoms, 45 k-points, 231 bands, k·p interpolation between the k-points): 53 s on 16 vCPUs (AMD EPYC).", "r²SCAN single point with independent-particle optics (26 atoms, 45 k-points, 1 k-point for the optics, 70 empty bands): 26 s on 16 vCPUs (AMD EPYC).", "Together these used 37 vCPU-minutes."]}}